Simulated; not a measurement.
{"formula": "Zn2P3Cl", "space_group": "C2/c", "property": "spin–orbit splittings at the band edges", "method": {"name": "r²SCAN with spin–orbit coupling", "program": "dft", "known_error": "In our tests on 11 semiconductors with no atom heavier than tellurium, r²SCAN's split-off energies were typically 5% under the measured ones (in Carrier and Wei, arXiv:cond-mat/0403409), while its gaps are usually too narrow, and its spin splittings have had only one test against measurement (Sakano et al., arXiv:1205.3005)."}, "notes": ["The bands, and so the gap, were made self-consistent with spin–orbit coupling, with no atom moved.", "The crystal has an inversion, which with time reversal keeps every level twofold, so no band's spins are split.", "Coordinates of k are in the reciprocal axes of the conventional cell.", "The remaining notes are on the crystal's structure and ground state.", "The gap in r²SCAN is typically 20 to 30% too narrow, by our tests."], "structure": {"cell": {"a": 7.458, "b": 8.679, "c": 7.268, "beta": 99.66}, "sites": [["Zn", "8f", 0.2352, 0.1457, 0.273], ["P", "4e", 0, 0.787, 0.25], ["P", "8f", 0.126, 0.0464, 0.9636], ["Cl", "4e", 0, 0.3424, 0.25]], "relaxed_in": "r²SCAN", "starting_structure": "a calculated one from the Alexandria database"}, "values": {"r²SCAN_gap_without_the_coupling_eV": 1.95, "r²SCAN_gap_with_the_coupling_eV": 1.95, "valence_top_at": "near k = (0.78, 0, −0.22)", "conduction_bottom_at": "near k = (0, 0.61, 0.01)", "valence_spin_splitting_meV": 0, "valence_spin_splitting_coefficient_α_eV_Å": 0, "conduction_spin_splitting_meV": 0, "conduction_spin_splitting_coefficient_α_eV_Å": 0}, "ground_state": {"method": "r²SCAN", "program": "dft", "energy_above_hull_meV_per_atom": 44, "magnetic_order": "none"}, "notes_on_the_results": {"notes": ["Without the coupling, neither edge is a threefold level that lies clear of the other bands, so no split-off energy is given."]}, "run_times": {"this_property": ["r²SCAN+SOC single point with band energies (12 atoms, 45 k-points, with a search for the band edges over many further k-points): 9 s on 16 vCPUs (AMD EPYC)."]}}